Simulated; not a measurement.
{"formula": "Re", "space_group": "P6_3/mmc", "property": "the elastic constants, and the bulk, shear and Young's moduli", "method": {"name": "small strains, starting from the crystal as relaxed in revPBE+D3", "program": "our DFT code", "run_in": "revPBE+D3", "as_run": ["Our DFT code strained the relaxed crystal, in revPBE+D3."], "in_general": "The cell is strained slightly along each independent direction, its atoms are relaxed, and the elastic constants are read from the stresses, in the ground state's own method and magnetic order. The moduli are Hill's means for a dense polycrystal at 0 K. They say how a perfect crystal gives at first, and nothing of when it yields or breaks. Our DFT code, VASP or ABINIT gives the forces and stresses, and our own scripts fit the constants to them. Outside our DFT code they also relax the atoms, and they correct VASP's stress for its cutoff."}, "notes": ["Our DFT code strained the relaxed crystal, in revPBE+D3."], "structure": {"cell": {"a": 2.749, "c": 4.443}, "sites": [["Re", "2c", "1/3", "2/3", 0.25]], "relaxed_in": "revPBE+D3", "starting_structure": "a measured one from the Crystallography Open Database"}, "values": {"bulk_modulus_in_GPa": 392, "shear_modulus_in_GPa": 194, "Young's_modulus_in_GPa": 500}, "notes_on_the_results": {"notes": ["Elastic constants in GPa (atoms relaxed under strains of about 2%, x along a and y in the plane of a and b): C₁₁ = 663, C₁₂ = 289, C₁₃ = 223, C₃₃ = 728, C₄₄ = 177.", "A polycrystal, by Hill's mean: bulk modulus 392 GPa, shear modulus 194 GPa, Young's modulus 500 GPa, Poisson's ratio 0.29."]}, "run_times": {"this_calculation": ["Our DFT code, revPBE+D3 relaxation in a fixed cell for the elastic constants, 2 runs (2 atoms, 17,100 k-points, 1 step): 6 s each on 4 vCPUs (AMD EPYC).", "Our DFT code, revPBE+D3 relaxation in a fixed cell for the elastic constants, 2 runs (2 atoms, 17,100 k-points): 27 s (5 steps) and 28 s (4 steps) on 16 vCPUs (AMD EPYC).", "Together these used 15 vCPU-minutes."]}}